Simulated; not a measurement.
{"formula": "CsU2O6", "space_group": "P-1", "property": "magnetic ordering temperature, exchange couplings and magnons", "method": {"name": "r²SCAN linear response, with a classical Monte Carlo", "program": "The DFT code and UppASD 6.0.2", "known_error": "Our tests had too few crystals with such spins to give its error, but a weak ferromagnet's temperature can be over ten times too high."}, "notes": ["These values belong to the calculated collinear order, which may well not be the real one, and another order would have others.", "The spins are turned slightly, with all the electrons free to relax, and the energy is mapped on E = −Σ J e·e over pairs of unit vectors, so a positive J favours parallel spins.", "The response is on a k-mesh of 16 points, with 732 empty bands and a smearing of 0.1 eV.", "The response leaves out the U with which the crystal was relaxed.", "The Curie–Weiss temperature is much rougher than an ordering temperature, and can have the wrong sign where couplings compete.", "An element's sites are numbered as they come in the structure.", "The remaining notes are on the crystal's structure and ground state.", "The crystal's structure is within 0.1 Å of space group R-3.", "The ground state's moments on uranium are the spins alone, without the orbital moments that spin–orbit coupling brings. The real moments on uranium, and their order, may be quite different, or they may vanish.", "r²SCAN+U can choose the wrong magnetic order, or give one to a crystal that really has none.", "With a U, an order of the f orbitals can distort a crystal far more than it really does."], "caution": "Some of these results are doubtful; see the notes after them.", "values": {"curie_temperature_K": null}, "structure": {"cell": {"a": 11.007, "b": 11.009, "c": 11.014, "alpha": 89.31, "beta": 89.3, "gamma": 89.52}, "sites": [["Cs", "2i", 0.1146, 0.1255, 0.6263], ["Cs", "2i", 0.1285, 0.6163, 0.1299], ["Cs", "2i", 0.3556, 0.8552, 0.8542], ["Cs", "2i", 0.3735, 0.3713, 0.3874], ["U", "1a", 0, 0, 0], ["U", "1e", 0.5, 0.5, 0], ["U", "1f", 0.5, 0, 0.5], ["U", "1g", 0, 0.5, 0.5], ["U", "2i", 0.0073, 0.238, 0.2599], ["U", "2i", 0.2408, 0.491, 0.7617], ["U", "2i", 0.249, 0.2136, 0.0011], ["U", "2i", 0.2625, 0.7407, 0.492], ["U", "2i", 0.2853, 0.9988, 0.2525], ["U", "2i", 0.4989, 0.7479, 0.2152], ["O", "2i", 0.0539, 0.1454, 0.9166], ["O", "2i", 0.07, 0.8885, 0.8509], ["O", "2i", 0.0723, 0.3604, 0.3821], ["O", "2i", 0.0998, 0.635, 0.811], ["O", "2i", 0.1193, 0.1168, 0.3247], ["O", "2i", 0.1191, 0.427, 0.6386], ["O", "2i", 0.135, 0.6144, 0.4283], ["O", "2i", 0.1359, 0.8128, 0.6031], ["O", "2i", 0.1583, 0.2983, 0.1311], ["O", "2i", 0.1741, 0.0194, 0.0811], ["O", "2i", 0.1749, 0.3785, 0.882], ["O", "2i", 0.1991, 0.8683, 0.3419], ["O", "2i", 0.3129, 0.5988, 0.6364], ["O", "2i", 0.3359, 0.1342, 0.8693], ["O", "2i", 0.3488, 0.569, 0.8897], ["O", "2i", 0.3513, 0.08, 0.4464], ["O", "2i", 0.3649, 0.1316, 0.1653], ["O", "2i", 0.3656, 0.8336, 0.1356], ["O", "2i", 0.3685, 0.341, 0.701], ["O", "2i", 0.382, 0.6735, 0.3762], ["O", "2i", 0.3949, 0.8504, 0.5706], ["O", "2i", 0.4172, 0.5518, 0.1459], ["O", "2i", 0.4196, 0.3257, 0.9809], ["O", "2i", 0.48, 0.9185, 0.3243]], "relaxed_in": "r²SCAN+U (U = 1 eV on uranium)", "starting_structure": "a measured one from the Crystallography Open Database"}, "ground_state": {"method": "r²SCAN+U", "program": "dft", "energy_above_hull_meV_per_atom": 0, "magnetic_order": "ferrimagnetic", "kind_of_order_is_decided_in_this_method": false}, "notes_on_the_results": {"notes": ["Because of the f moments of U, none of the figures below is given as a value.", "An oxide or a halide without a gap is often a false metal, whose couplings can be far from the real crystal's.", "In this calculation it is a metal. Its spins are U4 1.01, U10 0.99, U7 0.99, U9 0.98 and U8 0.55 μB, with what they induce around them. Its k-mesh is coarser than usual, since the response on the usual one is too large for what a run is given here, so the couplings are less well converged. Spin–orbit coupling is left out, and the functional describes the f moments of U badly, so what follows may be far from the truth.", "The chief couplings in meV, each with the first atom's number of such neighbours and how their spins lie: U10–U9 +0.17 (1 at 3.64 Å, parallel); U7–U9 −0.16 (1 at 3.64 Å, opposed); U10–U7 +0.09 (1 at 3.66 Å, opposed); U9–U8 −0.42 (1 at 3.86 Å, opposed); U4–U8 −0.91 (2 at 3.94 Å, opposed); U10–U8 −0.54 (1 at 3.98 Å, opposed); U7–U7 +0.07 (1 at 7.25 Å, parallel); U10–U10 +0.07 (1 at 7.27 Å, parallel).", "All of one atom's couplings add up to: U4 +1.82, U10 +0.70, U7 +0.09, U9 +0.78, U8 +1.88 meV. In such a sum each counts as positive where it favours this order. The model fades them out between 7 and 14 Å, and each sum is of the faded ones, though the chief couplings are given whole. In the model, parallel spins lie 0.81 meV per spin above this order, with the structure held.", "Cooled in UppASD, the model ends in another collinear order, 0.04 meV per spin below this order. That gain is 8.5% of the cooled state's energy. In that state the U10–U7 pairs at 3.66 Å that are opposed in this order have a mean cosine of +1.00, and the U7–U9 pairs at 6.26 Å that are opposed in this order have a mean cosine of +1.00.", "In a classical Monte Carlo (UppASD) the cooled state orders at 0.95 K, against 5.8 K in mean field. That state isn't the collinear order that was calculated. Many other orders have almost the same energy, and the order in which the simulated sample began may only be frozen in, so the Monte Carlo's figure is an upper bound. The Curie–Weiss temperature is −1.4 K. In a ferrimagnet the Curie–Weiss temperature describes only the susceptibility far above the transition, and says little about the transition itself.", "The remaining notes are on the crystal's structure and ground state.", "The crystal's relaxation began in space group R-3 with 72 atoms in the primitive cell, and didn't keep that symmetry.", "The magnetic order is undecided, since the lowest states are too close to rank with confidence.", "The ground state's Fermi level lies less than 0.1 eV above a gap of about 0.5 eV, with 1 electron between them for every 72 atoms, and less than 0.1 eV below a gap of about 0.8 eV, with 1 hole between them for every 72 atoms.", "The crystal comes out as a metal with its U, which suits insulators: a U favours moments, and an order of charges or orbitals that would open a gap can be missed."]}, "run_times": {"this_property": ["r²SCAN single point (72 atoms, 16 k-points, spin-polarised, light settings): 3.8 min on 16 vCPUs (Intel Xeon).", "r²SCAN single point with exchange couplings, out of memory, 2 runs (72 atoms, spin-polarised): 11 s (36 k-points) and 78 s (90 k-points) on 32 vCPUs (Intel Xeon).", "r²SCAN single point with exchange couplings (72 atoms, 16 k-points, spin-polarised): 70 min on 32 vCPUs (Intel Xeon).", "UppASD, classical Heisenberg Monte Carlo temperature scan with the model's ground state (9 spins and 363 couplings per cell, supercells of some thousands of spins): 53 s on 16 vCPUs (AMD EPYC).", "Together these used 39 vCPU-hours."]}}